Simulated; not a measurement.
{"material": "amorphous Zn₀.₈Al₀.₂O₁.₁ on GaN", "family": "amorphous insulators on GaN and silicon carbide", "design": {"channel": "GaN", "host": "Zn", "guest": "Al", "share": 0.2, "nitrogen": 0}, "what": "one periodic stack of amorphous Zn₀.₈Al₀.₂O₁.₁ and GaN(0001), with two interfaces", "formula": "Al14Ga120Zn56H18N120O86", "method": "Quenched from the melt with the learned potential PET-MAD, and partly relaxed in r²SCAN with the channel's inner planes held. The barriers use this stack's line-up, HSE06 edges for the channel, and dielectric-dependent PBE0 edges for the vibrating glass. The channel is two mirrored halves, whose backs are capped with hydrogen and face each other across a gap.", "check_against_measurements": {"summary": "Barriers for holes were compared with 18 photoemission values from three groups, mostly of simple oxides on GaN. A change of insulator within one group's values was 0.63 eV off, against 1.03 eV for predicting no change, but among the metal oxides alone it was hardly better than predicting no change. Barriers for electrons failed the same check (1.6 eV off, no better than no change), and oxynitrides, the interface's own dipole and the other properties are unchecked.", "properties": {"barrier for holes": {"bar": "missed, with an error in a change of 0.63 eV, where 0.5 was allowed and predicting no change gives 1.03", "least_change_taken_as_resolved": "0.65 eV"}}, "failed": {"barrier for electrons": "an error in a change of 1.63 eV, against a bar of 0.50 and 1.60 for predicting no change"}}, "known_limit": "Against 12 measured cases on GaN and SiC, ten of this method's conduction edges were within about 0.8 eV, as often high as low. MgO's was about 3 eV too low, and that of an oxide of Al and Ti 1.5 eV too high. So a change in the barrier for electrons between insulators was no better than predicting none.", "caveats": ["By our own rule, a cell is partly crystallised if its cations' strongest Bragg peak is over half a perfect crystal's. Glassy ones have 0.15 to 0.4 of it, and some lie between.", "The hybrid's gaps of these glasses can miss those of real films by about 2 eV either way. Silica's is 9.9 eV against a measured 8.9 (Afanas'ev and Stesmans, 2000), and MgO's barriers on GaN are 2.3 eV for holes and 0.1 for electrons, against a measured 1.2 and 2.8 (Supardan and colleagues, 2019)."], "against_photoemission": "This very pair wasn't compared. In the check's ZnO on GaN, the barrier for holes is 0.71 eV below one group's measured value. This design may miss by another amount.", "quench_ps": 14.7, "partly_crystallised": false, "strongest_bragg_peak_of_the_cations": 0.245, "barriers_ev": {"electrons": -0.074, "holes": 0.842}, "r2scan_gap_at_one_k_point_ev": 2.194, "largest_force_left_ev_angstrom": 0.073, "structure_from_learned_potential": {"lattice_angstrom": [[9.567, 5.524, 0.0], [-9.567, 5.524, 0.0], [0.0, 0.0, 49.038]], "sites_fractional": [["Ga", 0.0024, 0.5022, 0.5687], ["Ga", 0.1688, 0.832, 0.5714], ["Ga", 0.9997, 0.9991, 0.5715], ["Ga", 0.1719, 0.3349, 0.5727], ["Ga", 0.3327, 0.6683, 0.5709], ["Ga", 0.3348, 0.1695, 0.5722], ["Ga", 0.5033, 0.5011, 0.5747], ["Ga", 0.6718, 0.8383, 0.5709], ["Ga", 0.5031, 0.0031, 0.5722], ["Ga", 0.6689, 0.3322, 0.5707], ["Ga", 0.8345, 0.6632, 0.5726], ["Ga", 0.8367, 0.1707, 0.5728], ["N", 0.1686, 0.6681, 0.5571], ["N", 0.3359, 0.0023, 0.5596], ["N", 0.1678, 0.1664, 0.559], ["N", 0.3386, 0.5025, 0.5598], ["N", 0.5017, 0.8359, 0.5591], ["N", 0.5021, 0.3355, 0.5597], ["N", 0.669, 0.6671, 0.5601], ["N", 0.8368, 0.0052, 0.5586], ["N", 0.6686, 0.1656, 0.5587], ["N", 0.8331, 0.4995, 0.5577], ["N", 0.0, 0.831, 0.5594], ["N", 0.0043, 0.3343, 0.5591], ["Ga", 0.1673, 0.6673, 0.5182], ["Ga", 0.3339, 0.0005, 0.5194], ["Ga", 0.1668, 0.1666, 0.5193], ["Ga", 0.3343, 0.5001, 0.5197], ["Ga", 0.5002, 0.8339, 0.5192], ["Ga", 0.5, 0.334, 0.5196], ["Ga", 0.6666, 0.666, 0.5198], ["Ga", 0.834, 0.0011, 0.5191], ["Ga", 0.6671, 0.1662, 0.519], ["Ga", 0.833, 0.5003, 0.5185], ["Ga", 0.9997, 0.8327, 0.5194], ["Ga", 0.0006, 0.3326, 0.5192], ["N", 0.0, 0.5, 0.5061], ["N", 0.1667, 0.8333, 0.5061], ["N", 0.0, 0.0, 0.5061], ["N", 0.1667, 0.3333, 0.5061], ["N", 0.3333, 0.6667, 0.5061], ["N", 0.3333, 0.1667, 0.5061], ["N", 0.5, 0.5, 0.5061], ["N", 0.6667, 0.8333, 0.5061], ["N", 0.5, 0.0, 0.5061], ["N", 0.6667, 0.3333, 0.5061], ["N", 0.8333, 0.6667, 0.5061], ["N", 0.8333, 0.1667, 0.5061], ["Ga", 0.0, 0.5, 0.4662], ["Ga", 0.1667, 0.8333, 0.4662], ["Ga", 0.0, 0.0, 0.4662], ["Ga", 0.1667, 0.3333, 0.4662], ["Ga", 0.3333, 0.6667, 0.4662], ["Ga", 0.3333, 0.1667, 0.4662], ["Ga", 0.5, 0.5, 0.4662], ["Ga", 0.6667, 0.8333, 0.4662], ["Ga", 0.5, 0.0, 0.4662], ["Ga", 0.6667, 0.3333, 0.4662], ["Ga", 0.8333, 0.6667, 0.4662], ["Ga", 0.8333, 0.1667, 0.4662], ["N", 0.1667, 0.6667, 0.4532], ["N", 0.3333, 1.0, 0.4532], ["N", 0.1667, 0.1667, 0.4532], ["N", 0.3333, 0.5, 0.4532], ["N", 0.5, 0.8333, 0.4532], ["N", 0.5, 0.3333, 0.4532], ["N", 0.6667, 0.6667, 0.4532], ["N", 0.8333, 1.0, 0.4532], ["N", 0.6667, 0.1667, 0.4532], ["N", 0.8333, 0.5, 0.4532], ["N", 0.0, 0.8333, 0.4532], ["N", 1.0, 0.3333, 0.4532], ["Ga", 0.1667, 0.6667, 0.4133], ["Ga", 0.3333, 1.0, 0.4133], ["Ga", 0.1667, 0.1667, 0.4133], ["Ga", 0.3333, 0.5, 0.4133], ["Ga", 0.5, 0.8333, 0.4133], ["Ga", 0.5, 0.3333, 0.4133], ["Ga", 0.6667, 0.6667, 0.4133], ["Ga", 0.8333, 1.0, 0.4133], ["Ga", 0.6667, 0.1667, 0.4133], ["Ga", 0.8333, 0.5, 0.4133], ["Ga", 0.0, 0.8333, 0.4133], ["Ga", 1.0, 0.3333, 0.4133], ["N", 0.0, 0.5, 0.4002], ["N", 0.1667, 0.8333, 0.4002], ["N", 0.0, 0.0, 0.4002], ["N", 0.1667, 0.3333, 0.4002], ["N", 0.3333, 0.6667, 0.4002], ["N", 0.3333, 0.1667, 0.4002], ["N", 0.5, 0.5, 0.4002], ["N", 0.6667, 0.8333, 0.4002], ["N", 0.5, 0.0, 0.4002], ["N", 0.6667, 0.3333, 0.4002], ["N", 0.8333, 0.6667, 0.4002], ["N", 0.8333, 0.1667, 0.4002], ["Ga", 0.0, 0.5, 0.3603], ["Ga", 0.1667, 0.8333, 0.3603], ["Ga", 0.0, 0.0, 0.3603], ["Ga", 0.1667, 0.3333, 0.3603], ["Ga", 0.3333, 0.6667, 0.3603], ["Ga", 0.3333, 0.1667, 0.3603], ["Ga", 0.5, 0.5, 0.3603], ["Ga", 0.6667, 0.8333, 0.3603], ["Ga", 0.5, 0.0, 0.3603], ["Ga", 0.6667, 0.3333, 0.3603], ["Ga", 0.8333, 0.6667, 0.3603], ["Ga", 0.8333, 0.1667, 0.3603], ["N", 0.1667, 0.6667, 0.3473], ["N", 0.3333, 1.0, 0.3473], ["N", 0.1667, 0.1667, 0.3473], ["N", 0.3333, 0.5, 0.3473], ["N", 0.5, 0.8333, 0.3473], ["N", 0.5, 0.3333, 0.3473], ["N", 0.6667, 0.6667, 0.3473], ["N", 0.8333, 1.0, 0.3473], ["N", 0.6667, 0.1667, 0.3473], ["N", 0.8333, 0.5, 0.3473], ["N", 0.0, 0.8333, 0.3473], ["N", 1.0, 0.3333, 0.3473], ["H", 0.3333, 1.0, 0.3265], ["H", 0.1667, 0.1667, 0.3265], ["H", 0.3333, 0.5, 0.3265], ["H", 0.5, 0.8333, 0.3265], ["H", 0.6667, 0.6667, 0.3265], ["H", 0.6667, 0.1667, 0.3265], ["H", 0.8333, 0.5, 0.3265], ["H", 0.0, 0.8333, 0.3265], ["H", 1.0, 0.3333, 0.3265], ["Ga", 0.9997, 0.5001, 0.9996], ["Ga", 0.1692, 0.8358, 0.9992], ["Ga", 0.0019, 0.0006, 0.0017], ["Ga", 0.1654, 0.3349, 0.999], ["Ga", 0.3349, 0.6675, 0.9984], ["Ga", 0.332, 0.1676, 0.0004], ["Ga", 0.5018, 0.4988, 0.9986], ["Ga", 0.6697, 0.8318, 0.0022], ["Ga", 0.5054, 0.9991, 0.0007], ["Ga", 0.6655, 0.3302, 0.9993], ["Ga", 0.8349, 0.6656, 0.0011], ["Ga", 0.8355, 0.1673, 0.0008], ["N", 0.1686, 0.6685, 0.012], ["N", 0.337, 0.0002, 0.0123], ["N", 0.1659, 0.1694, 0.0136], ["N", 0.3346, 0.5004, 0.0116], ["N", 0.5015, 0.831, 0.0133], ["N", 0.4998, 0.333, 0.0127], ["N", 0.6677, 0.6645, 0.0134], ["N", 0.8349, 0.0006, 0.0141], ["N", 0.6685, 0.1672, 0.0134], ["N", 0.8317, 0.4981, 0.0129], ["N", 0.0027, 0.8325, 0.0134], ["N", 0.0002, 0.3349, 0.0131], ["Ga", 0.1672, 0.667, 0.0523], ["Ga", 0.3337, 1.0, 0.0526], ["Ga", 0.1668, 0.1677, 0.0531], ["Ga", 0.3337, 0.5001, 0.0521], ["Ga", 0.4996, 0.8326, 0.0531], ["Ga", 0.5002, 0.3336, 0.0526], ["Ga", 0.6665, 0.6658, 0.0532], ["Ga", 0.8338, 0.0005, 0.0535], ["Ga", 0.667, 0.1671, 0.053], ["Ga", 0.8331, 0.4993, 0.0528], ["Ga", 0.0007, 0.8331, 0.0532], ["Ga", 0.0004, 0.3337, 0.0528], ["N", 0.0, 0.5, 0.066], ["N", 0.1667, 0.8333, 0.066], ["N", 0.0, 0.0, 0.066], ["N", 0.1667, 0.3333, 0.066], ["N", 0.3333, 0.6667, 0.066], ["N", 0.3333, 0.1667, 0.066], ["N", 0.5, 0.5, 0.066], ["N", 0.6667, 0.8333, 0.066], ["N", 0.5, 0.0, 0.066], ["N", 0.6667, 0.3333, 0.066], ["N", 0.8333, 0.6667, 0.066], ["N", 0.8333, 0.1667, 0.066], ["Ga", 0.0, 0.5, 0.1059], ["Ga", 0.1667, 0.8333, 0.1059], ["Ga", 0.0, 0.0, 0.1059], ["Ga", 0.1667, 0.3333, 0.1059], ["Ga", 0.3333, 0.6667, 0.1059], ["Ga", 0.3333, 0.1667, 0.1059], ["Ga", 0.5, 0.5, 0.1059], ["Ga", 0.6667, 0.8333, 0.1059], ["Ga", 0.5, 0.0, 0.1059], ["Ga", 0.6667, 0.3333, 0.1059], ["Ga", 0.8333, 0.6667, 0.1059], ["Ga", 0.8333, 0.1667, 0.1059], ["N", 0.1667, 0.6667, 0.119], ["N", 0.3333, 1.0, 0.119], ["N", 0.1667, 0.1667, 0.119], ["N", 0.3333, 0.5, 0.119], ["N", 0.5, 0.8333, 0.119], ["N", 0.5, 0.3333, 0.119], ["N", 0.6667, 0.6667, 0.119], ["N", 0.8333, 1.0, 0.119], ["N", 0.6667, 0.1667, 0.119], ["N", 0.8333, 0.5, 0.119], ["N", 0.0, 0.8333, 0.119], ["N", 1.0, 0.3333, 0.119], ["Ga", 0.1667, 0.6667, 0.1589], ["Ga", 0.3333, 1.0, 0.1589], ["Ga", 0.1667, 0.1667, 0.1589], ["Ga", 0.3333, 0.5, 0.1589], ["Ga", 0.5, 0.8333, 0.1589], ["Ga", 0.5, 0.3333, 0.1589], ["Ga", 0.6667, 0.6667, 0.1589], ["Ga", 0.8333, 1.0, 0.1589], ["Ga", 0.6667, 0.1667, 0.1589], ["Ga", 0.8333, 0.5, 0.1589], ["Ga", 0.0, 0.8333, 0.1589], ["Ga", 1.0, 0.3333, 0.1589], ["N", 0.0, 0.5, 0.1719], ["N", 0.1667, 0.8333, 0.1719], ["N", 0.0, 0.0, 0.1719], ["N", 0.1667, 0.3333, 0.1719], ["N", 0.3333, 0.6667, 0.1719], ["N", 0.3333, 0.1667, 0.1719], ["N", 0.5, 0.5, 0.1719], ["N", 0.6667, 0.8333, 0.1719], ["N", 0.5, 0.0, 0.1719], ["N", 0.6667, 0.3333, 0.1719], ["N", 0.8333, 0.6667, 0.1719], ["N", 0.8333, 0.1667, 0.1719], ["Ga", 0.0, 0.5, 0.2118], ["Ga", 0.1667, 0.8333, 0.2118], ["Ga", 0.0, 0.0, 0.2118], ["Ga", 0.1667, 0.3333, 0.2118], ["Ga", 0.3333, 0.6667, 0.2118], ["Ga", 0.3333, 0.1667, 0.2118], ["Ga", 0.5, 0.5, 0.2118], ["Ga", 0.6667, 0.8333, 0.2118], ["Ga", 0.5, 0.0, 0.2118], ["Ga", 0.6667, 0.3333, 0.2118], ["Ga", 0.8333, 0.6667, 0.2118], ["Ga", 0.8333, 0.1667, 0.2118], ["N", 0.1667, 0.6667, 0.2249], ["N", 0.3333, 1.0, 0.2249], ["N", 0.1667, 0.1667, 0.2249], ["N", 0.3333, 0.5, 0.2249], ["N", 0.5, 0.8333, 0.2249], ["N", 0.5, 0.3333, 0.2249], ["N", 0.6667, 0.6667, 0.2249], ["N", 0.8333, 1.0, 0.2249], ["N", 0.6667, 0.1667, 0.2249], ["N", 0.8333, 0.5, 0.2249], ["N", 0.0, 0.8333, 0.2249], ["N", 1.0, 0.3333, 0.2249], ["H", 0.3333, 1.0, 0.2457], ["H", 0.1667, 0.1667, 0.2457], ["H", 0.3333, 0.5, 0.2457], ["H", 0.5, 0.8333, 0.2457], ["H", 0.6667, 0.6667, 0.2457], ["H", 0.6667, 0.1667, 0.2457], ["H", 0.8333, 0.5, 0.2457], ["H", 0.0, 0.8333, 0.2457], ["H", 1.0, 0.3333, 0.2457], ["Zn", 0.8906, 0.7273, 0.8917], ["O", 0.4981, 0.7918, 0.8544], ["O", 0.0024, 0.5227, 0.6061], ["O", 0.3213, 0.1876, 0.7634], ["Zn", 0.964, 0.4969, 0.8934], ["Zn", 0.2744, 0.172, 0.8867], ["O", 0.618, 0.1817, 0.8989], ["O", 0.5984, 0.6906, 0.7046], ["O", 0.3762, 0.0215, 0.9267], ["O", 0.8034, 0.3258, 0.8032], ["O", 0.6661, 0.3447, 0.8509], ["O", 0.9519, 0.3184, 0.9056], ["Zn", 0.3561, 0.8344, 0.9398], ["O", 0.297, 0.1519, 0.9641], ["O", 0.8294, 0.154, 0.9627], ["Zn", 0.3336, 0.5073, 0.6353], ["O", 0.1532, 0.5062, 0.6451], ["O", 0.9937, 0.8445, 0.6954], ["Zn", 0.9984, 0.0225, 0.6852], ["O", 0.7742, 0.4127, 0.7467], ["O", 0.6757, 0.9756, 0.916], ["Zn", 0.6742, 0.4925, 0.945], ["O", 0.8351, 0.1838, 0.6109], ["Zn", 0.8334, 0.0025, 0.6326], ["Zn", 0.1461, 0.7936, 0.793], ["O", 0.7645, 0.2372, 0.7039], ["Zn", 0.1547, 0.1438, 0.6273], ["O", 0.6744, 0.851, 0.6083], ["O", 0.1702, 0.843, 0.9601], ["O", 0.8095, 0.0168, 0.8675], ["Al", 0.6728, 0.174, 0.6305], ["Zn", 0.1789, 0.6998, 0.7264], ["O", 0.4594, 0.3321, 0.8803], ["O", 0.1336, 0.4192, 0.8136], ["Zn", 0.2055, 0.3166, 0.8299], ["O", 0.1343, 0.7814, 0.7562], ["Zn", 0.4698, 0.3232, 0.636], ["Zn", 0.6916, 0.8981, 0.8373], ["O", 0.3687, 0.4228, 0.7308], ["O", 0.3348, 0.0565, 0.8644], ["O", 0.6557, 0.325, 0.9617], ["O", 0.2517, 0.846, 0.6981], ["Zn", 0.6982, 0.8395, 0.8936], ["O", 0.9889, 0.9869, 0.609], ["Al", 0.6895, 0.9951, 0.9505], ["O", 0.556, 0.9418, 0.7011], ["Zn", 0.5008, 0.8352, 0.623], ["Al", 0.2285, 0.0075, 0.9421], ["O", 0.8629, 0.5865, 0.8154], ["O", 0.6038, 0.505, 0.783], ["Zn", 0.9338, 0.366, 0.7247], ["Zn", 0.3157, 0.1948, 0.7239], ["Al", 0.2159, 0.4444, 0.7296], ["O", 0.8435, 0.8352, 0.9156], ["Zn", 0.7833, 0.7147, 0.686], ["O", 0.9071, 0.1119, 0.785], ["O", 0.7138, 0.0681, 0.655], ["Zn", 0.8365, 0.719, 0.8366], ["Zn", 0.7081, 0.9941, 0.7764], ["O", 0.5482, 0.2065, 0.6507], ["Zn", 0.0172, 0.3188, 0.6299], ["Zn", 0.456, 0.6163, 0.9425], ["O", 0.7184, 0.6934, 0.868], ["O", 0.0709, 0.6911, 0.6539], ["O", 0.2232, 0.7681, 0.8261], ["Zn", 0.7864, 0.8544, 0.7319], ["Al", 0.8187, 0.5467, 0.7227], ["O", 0.4358, 0.0972, 0.81], ["Zn", 0.489, 0.7081, 0.7367], ["Zn", 0.6772, 0.3242, 0.6793], ["O", 0.5377, 0.9938, 0.9632], ["O", 0.3564, 0.8029, 0.9007], ["O", 0.0108, 0.6688, 0.9074], ["Zn", 0.428, 0.9935, 0.8898], ["Zn", 0.4993, 0.4838, 0.6969], ["Zn", 0.5259, 0.7846, 0.6816], ["O", 0.5109, 0.5014, 0.6131], ["O", 0.5135, 0.0162, 0.6118], ["O", 0.3516, 0.6843, 0.9608], ["O", 0.7005, 0.8491, 0.9638], ["Al", 0.8478, 0.8375, 0.9502], ["O", 0.2444, 0.5384, 0.8703], ["Zn", 0.9764, 0.3327, 0.9463], ["Zn", 0.6203, 0.1497, 0.798], ["Zn", 0.7639, 0.4742, 0.7828], ["O", 0.6417, 0.8089, 0.7599], ["Zn", 0.9883, 0.8255, 0.6284], ["Zn", 0.568, 0.5366, 0.8861], ["O", 0.1827, 0.3302, 0.6101], ["Al", 0.1547, 0.6522, 0.6251], ["Al", 0.3936, 0.6918, 0.8821], ["Al", 0.7292, 0.0716, 0.6913], ["O", 0.1211, 0.4156, 0.6987], ["Zn", 0.5523, 0.1634, 0.9407], ["O", 0.6972, 0.5022, 0.6945], ["O", 0.7049, 0.4818, 0.9063], ["Al", 0.6205, 0.3311, 0.8859], ["O", 0.991, 0.4984, 0.9623], ["Zn", 0.1786, 0.9106, 0.8448], ["O", 0.9711, 0.963, 0.7526], ["O", 0.1737, 0.8205, 0.6089], ["Zn", 0.3296, 0.0062, 0.6273], ["Zn", 0.4363, 0.384, 0.767], ["O", 0.9966, 0.9831, 0.964], ["Al", 0.3019, 0.122, 0.7964], ["O", 0.0309, 0.1608, 0.6547], ["O", 0.4896, 0.695, 0.6487], ["O", 0.8185, 0.8109, 0.6515], ["O", 0.4806, 0.1941, 0.7114], ["O", 0.3331, 0.2674, 0.817], ["O", 0.8434, 0.402, 0.653], ["O", 0.8215, 0.6915, 0.737], ["O", 0.1423, 0.3304, 0.9612], ["O", 0.1568, 0.0722, 0.9168], ["Al", 0.8421, 0.4845, 0.6223], ["Zn", 0.6562, 0.6833, 0.6292], ["O", 0.3179, 0.6839, 0.6082], ["Zn", 0.9678, 0.9764, 0.7928], ["O", 0.3322, 0.1707, 0.6104], ["O", 0.8326, 0.6366, 0.6111], ["Zn", 0.0283, 0.5065, 0.6748], ["Zn", 0.9712, 0.304, 0.7921], ["O", 0.2967, 0.6253, 0.736], ["Zn", 0.0095, 0.6627, 0.9458], ["O", 0.1393, 0.969, 0.8046], ["Zn", 0.0254, 0.8399, 0.7369], ["Zn", 0.6825, 0.6968, 0.7845], ["Zn", 0.1494, 0.565, 0.838], ["O", 0.5235, 0.513, 0.9611], ["O", 0.3781, 0.3894, 0.6647], ["O", 0.6975, 0.3318, 0.6078], ["O", 0.8395, 0.0156, 0.7063], ["O", 0.9813, 0.5613, 0.7112], ["O", 0.1391, 0.2163, 0.8659], ["O", 0.9621, 0.4655, 0.8551], ["Zn", 0.7753, 0.1392, 0.8932], ["Zn", 0.1091, 0.3568, 0.8825], ["O", 0.6096, 0.9722, 0.812], ["O", 0.496, 0.646, 0.9041], ["O", 0.0004, 0.8627, 0.8594], ["Al", 0.1265, 0.8387, 0.6756], ["Zn", 0.46, 0.2316, 0.8407], ["Zn", 0.0115, 0.1446, 0.7417], ["Zn", 0.9841, 0.0226, 0.8681], ["Zn", 0.427, 0.8708, 0.8267], ["Al", 0.8254, 0.4291, 0.833], ["O", 0.1771, 0.9781, 0.6523], ["O", 0.8399, 0.6785, 0.9622], ["O", 0.0595, 0.3395, 0.7499], ["O", 0.7941, 0.8319, 0.8115], ["Zn", 0.1342, 0.1725, 0.9467], ["O", 0.1454, 0.1667, 0.7096], ["Zn", 0.4253, 0.0074, 0.7026], ["Zn", 0.6307, 0.2203, 0.7363], ["Zn", 0.1835, 0.3037, 0.6791], ["O", 0.6233, 0.0922, 0.7609]]}, "structure_after_r2scan": {"lattice_angstrom": [[9.567, 5.524, 0.0], [-9.567, 5.524, 0.0], [0.0, 0.0, 49.038]], "sites_fractional": [["Ga", 0.0006, 0.5013, 0.5687], ["Ga", 0.1668, 0.8312, 0.5714], ["Ga", 0.9981, 0.9976, 0.5722], ["Ga", 0.1695, 0.3332, 0.5733], ["Ga", 0.3301, 0.6668, 0.5708], ["Ga", 0.3328, 0.169, 0.5723], ["Ga", 0.5018, 0.4997, 0.5748], ["Ga", 0.6705, 0.8372, 0.5712], ["Ga", 0.5008, 0.0018, 0.5719], ["Ga", 0.667, 0.3304, 0.5707], ["Ga", 0.8325, 0.6617, 0.5726], ["Ga", 0.8345, 0.169, 0.5734], ["N", 0.1665, 0.6671, 0.557], ["N", 0.3341, 0.0017, 0.5595], ["N", 0.1655, 0.1653, 0.5592], ["N", 0.3364, 0.5009, 0.56], ["N", 0.5001, 0.8345, 0.5591], ["N", 0.5008, 0.3345, 0.5597], ["N", 0.6675, 0.6662, 0.5601], ["N", 0.8358, 0.0044, 0.5589], ["N", 0.6674, 0.1642, 0.5586], ["N", 0.8312, 0.4981, 0.5577], ["N", 0.9981, 0.8301, 0.5594], ["N", 0.002, 0.3329, 0.5594], ["Ga", 0.167, 0.6672, 0.5182], ["Ga", 0.3336, 0.0005, 0.5194], ["Ga", 0.1663, 0.1665, 0.5195], ["Ga", 0.334, 0.4997, 0.5199], ["Ga", 0.5001, 0.8338, 0.5192], ["Ga", 0.4999, 0.3339, 0.5196], ["Ga", 0.6665, 0.6659, 0.5198], ["Ga", 0.8341, 0.0012, 0.5193], ["Ga", 0.6671, 0.1661, 0.5191], ["Ga", 0.8328, 0.5003, 0.5185], ["Ga", 0.9994, 0.8327, 0.5195], ["Ga", 0.0004, 0.3323, 0.5194], ["N", 0.0, 0.5, 0.5061], ["N", 0.1667, 0.8333, 0.5061], ["N", 0.0, 0.0, 0.5061], ["N", 0.1667, 0.3333, 0.5061], ["N", 0.3333, 0.6667, 0.5061], ["N", 0.3333, 0.1667, 0.5061], ["N", 0.5, 0.5, 0.5061], ["N", 0.6667, 0.8333, 0.5061], ["N", 0.5, 0.0, 0.5061], ["N", 0.6667, 0.3333, 0.5061], ["N", 0.8333, 0.6667, 0.5061], ["N", 0.8333, 0.1667, 0.5061], ["Ga", 0.0, 0.5, 0.4662], ["Ga", 0.1667, 0.8333, 0.4662], ["Ga", 0.0, 0.0, 0.4662], ["Ga", 0.1667, 0.3333, 0.4662], ["Ga", 0.3333, 0.6667, 0.4662], ["Ga", 0.3333, 0.1667, 0.4662], ["Ga", 0.5, 0.5, 0.4662], ["Ga", 0.6667, 0.8333, 0.4662], ["Ga", 0.5, 0.0, 0.4662], ["Ga", 0.6667, 0.3333, 0.4662], ["Ga", 0.8333, 0.6667, 0.4662], ["Ga", 0.8333, 0.1667, 0.4662], ["N", 0.1667, 0.6667, 0.4532], ["N", 0.3333, 1.0, 0.4532], ["N", 0.1667, 0.1667, 0.4532], ["N", 0.3333, 0.5, 0.4532], ["N", 0.5, 0.8333, 0.4532], ["N", 0.5, 0.3333, 0.4532], ["N", 0.6667, 0.6667, 0.4532], ["N", 0.8333, 1.0, 0.4532], ["N", 0.6667, 0.1667, 0.4532], ["N", 0.8333, 0.5, 0.4532], ["N", 0.0, 0.8333, 0.4532], ["N", 1.0, 0.3333, 0.4532], ["Ga", 0.1667, 0.6667, 0.4133], ["Ga", 0.3333, 1.0, 0.4133], ["Ga", 0.1667, 0.1667, 0.4133], ["Ga", 0.3333, 0.5, 0.4133], ["Ga", 0.5, 0.8333, 0.4133], ["Ga", 0.5, 0.3333, 0.4133], ["Ga", 0.6667, 0.6667, 0.4133], ["Ga", 0.8333, 1.0, 0.4133], ["Ga", 0.6667, 0.1667, 0.4133], ["Ga", 0.8333, 0.5, 0.4133], ["Ga", 0.0, 0.8333, 0.4133], ["Ga", 1.0, 0.3333, 0.4133], ["N", 0.0, 0.5, 0.4002], ["N", 0.1667, 0.8333, 0.4002], ["N", 0.0, 0.0, 0.4002], ["N", 0.1667, 0.3333, 0.4002], ["N", 0.3333, 0.6667, 0.4002], ["N", 0.3333, 0.1667, 0.4002], ["N", 0.5, 0.5, 0.4002], ["N", 0.6667, 0.8333, 0.4002], ["N", 0.5, 0.0, 0.4002], ["N", 0.6667, 0.3333, 0.4002], ["N", 0.8333, 0.6667, 0.4002], ["N", 0.8333, 0.1667, 0.4002], ["Ga", 0.0, 0.5, 0.3603], ["Ga", 0.1667, 0.8333, 0.3603], ["Ga", 0.0, 0.0, 0.3603], ["Ga", 0.1667, 0.3333, 0.3603], ["Ga", 0.3333, 0.6667, 0.3603], ["Ga", 0.3333, 0.1667, 0.3603], ["Ga", 0.5, 0.5, 0.3603], ["Ga", 0.6667, 0.8333, 0.3603], ["Ga", 0.5, 0.0, 0.3603], ["Ga", 0.6667, 0.3333, 0.3603], ["Ga", 0.8333, 0.6667, 0.3603], ["Ga", 0.8333, 0.1667, 0.3603], ["N", 0.1667, 0.6667, 0.3473], ["N", 0.3333, 1.0, 0.3473], ["N", 0.1667, 0.1667, 0.3473], ["N", 0.3333, 0.5, 0.3473], ["N", 0.5, 0.8333, 0.3473], ["N", 0.5, 0.3333, 0.3473], ["N", 0.6667, 0.6667, 0.3473], ["N", 0.8333, 1.0, 0.3473], ["N", 0.6667, 0.1667, 0.3473], ["N", 0.8333, 0.5, 0.3473], ["N", 0.0, 0.8333, 0.3473], ["N", 1.0, 0.3333, 0.3473], ["H", 0.3333, 1.0, 0.3265], ["H", 0.1667, 0.1667, 0.3265], ["H", 0.3333, 0.5, 0.3265], ["H", 0.5, 0.8333, 0.3265], ["H", 0.6667, 0.6667, 0.3265], ["H", 0.6667, 0.1667, 0.3265], ["H", 0.8333, 0.5, 0.3265], ["H", 0.0, 0.8333, 0.3265], ["H", 1.0, 0.3333, 0.3265], ["Ga", 0.9985, 0.5009, 0.9997], ["Ga", 0.1677, 0.836, 0.9995], ["Ga", 0.0005, 0.0005, 0.0019], ["Ga", 0.1635, 0.3347, 0.9987], ["Ga", 0.3339, 0.6682, 0.9982], ["Ga", 0.3303, 0.1677, 0.0004], ["Ga", 0.5012, 0.4991, 0.9982], ["Ga", 0.668, 0.8317, 0.0026], ["Ga", 0.5037, 0.9994, 0.0011], ["Ga", 0.6638, 0.3294, 0.9993], ["Ga", 0.8337, 0.6657, 0.0011], ["Ga", 0.834, 0.1668, 0.0011], ["N", 0.1679, 0.6688, 0.0121], ["N", 0.3358, 0.0008, 0.0126], ["N", 0.1646, 0.1698, 0.0137], ["N", 0.3337, 0.5005, 0.0113], ["N", 0.5, 0.8309, 0.0136], ["N", 0.4987, 0.3333, 0.0127], ["N", 0.6665, 0.6644, 0.0135], ["N", 0.8337, 0.0005, 0.0144], ["N", 0.6675, 0.1673, 0.0137], ["N", 0.8302, 0.498, 0.0129], ["N", 0.0011, 0.8324, 0.0137], ["N", 0.9991, 0.3353, 0.0131], ["Ga", 0.1672, 0.6671, 0.0523], ["Ga", 0.3336, 0.0001, 0.0527], ["Ga", 0.1665, 0.1678, 0.053], ["Ga", 0.3335, 0.5001, 0.0518], ["Ga", 0.4994, 0.8326, 0.0531], ["Ga", 0.5, 0.3337, 0.0524], ["Ga", 0.6663, 0.6656, 0.0531], ["Ga", 0.8336, 0.0005, 0.0536], ["Ga", 0.6669, 0.1673, 0.0531], ["Ga", 0.8328, 0.4993, 0.0527], ["Ga", 0.0004, 0.833, 0.0532], ["Ga", 0.0003, 0.3338, 0.0528], ["N", 0.0, 0.5, 0.066], ["N", 0.1667, 0.8333, 0.066], ["N", 0.0, 0.0, 0.066], ["N", 0.1667, 0.3333, 0.066], ["N", 0.3333, 0.6667, 0.066], ["N", 0.3333, 0.1667, 0.066], ["N", 0.5, 0.5, 0.066], ["N", 0.6667, 0.8333, 0.066], ["N", 0.5, 0.0, 0.066], ["N", 0.6667, 0.3333, 0.066], ["N", 0.8333, 0.6667, 0.066], ["N", 0.8333, 0.1667, 0.066], ["Ga", 0.0, 0.5, 0.1059], ["Ga", 0.1667, 0.8333, 0.1059], ["Ga", 0.0, 0.0, 0.1059], ["Ga", 0.1667, 0.3333, 0.1059], ["Ga", 0.3333, 0.6667, 0.1059], ["Ga", 0.3333, 0.1667, 0.1059], ["Ga", 0.5, 0.5, 0.1059], ["Ga", 0.6667, 0.8333, 0.1059], ["Ga", 0.5, 0.0, 0.1059], ["Ga", 0.6667, 0.3333, 0.1059], ["Ga", 0.8333, 0.6667, 0.1059], ["Ga", 0.8333, 0.1667, 0.1059], ["N", 0.1667, 0.6667, 0.119], ["N", 0.3333, 1.0, 0.119], ["N", 0.1667, 0.1667, 0.119], ["N", 0.3333, 0.5, 0.119], ["N", 0.5, 0.8333, 0.119], ["N", 0.5, 0.3333, 0.119], ["N", 0.6667, 0.6667, 0.119], ["N", 0.8333, 1.0, 0.119], ["N", 0.6667, 0.1667, 0.119], ["N", 0.8333, 0.5, 0.119], ["N", 0.0, 0.8333, 0.119], ["N", 1.0, 0.3333, 0.119], ["Ga", 0.1667, 0.6667, 0.1589], ["Ga", 0.3333, 1.0, 0.1589], ["Ga", 0.1667, 0.1667, 0.1589], ["Ga", 0.3333, 0.5, 0.1589], ["Ga", 0.5, 0.8333, 0.1589], ["Ga", 0.5, 0.3333, 0.1589], ["Ga", 0.6667, 0.6667, 0.1589], ["Ga", 0.8333, 1.0, 0.1589], ["Ga", 0.6667, 0.1667, 0.1589], ["Ga", 0.8333, 0.5, 0.1589], ["Ga", 0.0, 0.8333, 0.1589], ["Ga", 1.0, 0.3333, 0.1589], ["N", 0.0, 0.5, 0.1719], ["N", 0.1667, 0.8333, 0.1719], ["N", 0.0, 0.0, 0.1719], ["N", 0.1667, 0.3333, 0.1719], ["N", 0.3333, 0.6667, 0.1719], ["N", 0.3333, 0.1667, 0.1719], ["N", 0.5, 0.5, 0.1719], ["N", 0.6667, 0.8333, 0.1719], ["N", 0.5, 0.0, 0.1719], ["N", 0.6667, 0.3333, 0.1719], ["N", 0.8333, 0.6667, 0.1719], ["N", 0.8333, 0.1667, 0.1719], ["Ga", 0.0, 0.5, 0.2118], ["Ga", 0.1667, 0.8333, 0.2118], ["Ga", 0.0, 0.0, 0.2118], ["Ga", 0.1667, 0.3333, 0.2118], ["Ga", 0.3333, 0.6667, 0.2118], ["Ga", 0.3333, 0.1667, 0.2118], ["Ga", 0.5, 0.5, 0.2118], ["Ga", 0.6667, 0.8333, 0.2118], ["Ga", 0.5, 0.0, 0.2118], ["Ga", 0.6667, 0.3333, 0.2118], ["Ga", 0.8333, 0.6667, 0.2118], ["Ga", 0.8333, 0.1667, 0.2118], ["N", 0.1667, 0.6667, 0.2249], ["N", 0.3333, 1.0, 0.2249], ["N", 0.1667, 0.1667, 0.2249], ["N", 0.3333, 0.5, 0.2249], ["N", 0.5, 0.8333, 0.2249], ["N", 0.5, 0.3333, 0.2249], ["N", 0.6667, 0.6667, 0.2249], ["N", 0.8333, 1.0, 0.2249], ["N", 0.6667, 0.1667, 0.2249], ["N", 0.8333, 0.5, 0.2249], ["N", 0.0, 0.8333, 0.2249], ["N", 1.0, 0.3333, 0.2249], ["H", 0.3333, 1.0, 0.2457], ["H", 0.1667, 0.1667, 0.2457], ["H", 0.3333, 0.5, 0.2457], ["H", 0.5, 0.8333, 0.2457], ["H", 0.6667, 0.6667, 0.2457], ["H", 0.6667, 0.1667, 0.2457], ["H", 0.8333, 0.5, 0.2457], ["H", 0.0, 0.8333, 0.2457], ["H", 1.0, 0.3333, 0.2457], ["Zn", 0.9002, 0.7462, 0.8922], ["O", 0.4823, 0.7755, 0.8523], ["O", 0.999, 0.5228, 0.606], ["O", 0.2618, 0.2083, 0.7657], ["Zn", 0.9078, 0.4867, 0.8961], ["Zn", 0.2615, 0.1785, 0.8868], ["O", 0.6, 0.1707, 0.8984], ["O", 0.5796, 0.6886, 0.7038], ["O", 0.3695, 0.0153, 0.9274], ["O", 0.7848, 0.3252, 0.8038], ["O", 0.6424, 0.3399, 0.8513], ["O", 0.9269, 0.3174, 0.907], ["Zn", 0.3586, 0.8339, 0.9386], ["O", 0.2926, 0.1511, 0.9642], ["O", 0.8261, 0.1518, 0.9632], ["Zn", 0.3249, 0.5021, 0.6351], ["O", 0.1483, 0.5085, 0.6452], ["O", 0.0042, 0.862, 0.6948], ["Zn", 0.9907, 0.0293, 0.6871], ["O", 0.7394, 0.421, 0.7481], ["O", 0.6637, 0.9702, 0.9169], ["Zn", 0.6752, 0.4905, 0.9446], ["O", 0.8291, 0.1783, 0.6117], ["Zn", 0.8277, 0.9971, 0.6336], ["Zn", 0.1452, 0.8116, 0.7921], ["O", 0.7537, 0.2284, 0.7044], ["Zn", 0.151, 0.1381, 0.6288], ["O", 0.6718, 0.8491, 0.6084], ["O", 0.1656, 0.8432, 0.961], ["O", 0.7931, 0.0148, 0.8682], ["Al", 0.6639, 0.1669, 0.6301], ["Zn", 0.1586, 0.6914, 0.727], ["O", 0.4514, 0.3361, 0.8864], ["O", 0.1143, 0.4296, 0.8153], ["Zn", 0.1924, 0.3379, 0.8339], ["O", 0.119, 0.7838, 0.7557], ["Zn", 0.4631, 0.3207, 0.6364], ["Zn", 0.6759, 0.9058, 0.8379], ["O", 0.3586, 0.4228, 0.7288], ["O", 0.325, 0.0637, 0.8639], ["O", 0.6508, 0.321, 0.9619], ["O", 0.2447, 0.8338, 0.6978], ["Zn", 0.6881, 0.8357, 0.8945], ["O", 0.9862, 0.9826, 0.6097], ["Al", 0.6856, 0.9934, 0.9511], ["O", 0.5389, 0.9269, 0.7036], ["Zn", 0.4966, 0.833, 0.6222], ["Al", 0.2238, 0.0057, 0.9425], ["O", 0.8372, 0.5828, 0.8168], ["O", 0.5754, 0.5089, 0.785], ["Zn", 0.9356, 0.3521, 0.7213], ["Zn", 0.3039, 0.2, 0.7249], ["Al", 0.2148, 0.4567, 0.7297], ["O", 0.8377, 0.8398, 0.9162], ["Zn", 0.775, 0.7326, 0.6889], ["O", 0.905, 0.1199, 0.7873], ["O", 0.6956, 0.0578, 0.6554], ["Zn", 0.8197, 0.7201, 0.8377], ["Zn", 0.7067, 0.0063, 0.778], ["O", 0.5458, 0.207, 0.6506], ["Zn", 0.0119, 0.3169, 0.6309], ["Zn", 0.4511, 0.613, 0.9422], ["O", 0.7122, 0.689, 0.8706], ["O", 0.068, 0.6977, 0.6536], ["O", 0.2087, 0.7748, 0.8261], ["Zn", 0.7813, 0.8683, 0.7346], ["Al", 0.8002, 0.542, 0.7216], ["O", 0.4207, 0.1244, 0.8048], ["Zn", 0.4888, 0.753, 0.7334], ["Zn", 0.6786, 0.3249, 0.6784], ["O", 0.5354, 0.9941, 0.9638], ["O", 0.3489, 0.8024, 0.8993], ["O", 0.0102, 0.676, 0.9073], ["Zn", 0.409, 0.9915, 0.8893], ["Zn", 0.493, 0.4871, 0.6961], ["Zn", 0.5083, 0.7777, 0.6799], ["O", 0.5079, 0.4981, 0.6131], ["O", 0.5093, 0.0145, 0.6112], ["O", 0.3499, 0.6848, 0.9606], ["O", 0.697, 0.8479, 0.9644], ["Al", 0.8441, 0.8369, 0.9507], ["O", 0.2303, 0.5345, 0.8691], ["Zn", 0.9682, 0.3322, 0.9466], ["Zn", 0.5999, 0.1516, 0.7967], ["Zn", 0.7391, 0.4795, 0.7841], ["O", 0.6308, 0.8195, 0.7607], ["Zn", 0.9794, 0.8173, 0.6291], ["Zn", 0.5534, 0.534, 0.8849], ["O", 0.1765, 0.3274, 0.6107], ["Al", 0.1505, 0.6533, 0.6249], ["Al", 0.3806, 0.6868, 0.881], ["Al", 0.7102, 0.0593, 0.6917], ["O", 0.118, 0.4223, 0.6987], ["Zn", 0.5476, 0.1597, 0.9405], ["O", 0.6781, 0.4883, 0.6937], ["O", 0.718, 0.4655, 0.907], ["Al", 0.6049, 0.3225, 0.8867], ["O", 0.9887, 0.5008, 0.9625], ["Zn", 0.1664, 0.9201, 0.8444], ["O", 0.9612, 0.9624, 0.7546], ["O", 0.17, 0.8205, 0.6088], ["Zn", 0.3291, 0.0063, 0.6267], ["Zn", 0.4167, 0.4002, 0.7655], ["O", 0.9926, 0.9824, 0.9644], ["Al", 0.2744, 0.1404, 0.7975], ["O", 0.0239, 0.1603, 0.6551], ["O", 0.4813, 0.69, 0.6474], ["O", 0.8115, 0.8044, 0.6519], ["O", 0.4563, 0.177, 0.7169], ["O", 0.3053, 0.2675, 0.8225], ["O", 0.8448, 0.4052, 0.6532], ["O", 0.812, 0.7011, 0.7299], ["O", 0.136, 0.3287, 0.9611], ["O", 0.1512, 0.0686, 0.9173], ["Al", 0.8378, 0.481, 0.6222], ["Zn", 0.6502, 0.6789, 0.6296], ["O", 0.312, 0.6837, 0.6078], ["Zn", 0.9472, 0.9694, 0.7949], ["O", 0.3295, 0.1708, 0.6102], ["O", 0.8274, 0.6321, 0.611], ["Zn", 0.0262, 0.5162, 0.6748], ["Zn", 0.9571, 0.3115, 0.7934], ["O", 0.2935, 0.636, 0.7363], ["Zn", 0.0114, 0.6661, 0.9455], ["O", 0.1246, 0.9746, 0.8056], ["Zn", 0.0162, 0.8462, 0.7351], ["Zn", 0.6479, 0.6993, 0.7867], ["Zn", 0.124, 0.5725, 0.8399], ["O", 0.5242, 0.5139, 0.9606], ["O", 0.3673, 0.3852, 0.6642], ["O", 0.6961, 0.3274, 0.6077], ["O", 0.8143, 0.9919, 0.7035], ["O", 0.9618, 0.5473, 0.7121], ["O", 0.1219, 0.2252, 0.8694], ["O", 0.9376, 0.4663, 0.8573], ["Zn", 0.7597, 0.1349, 0.8941], ["Zn", 0.0815, 0.3669, 0.8836], ["O", 0.5896, 0.9781, 0.8128], ["O", 0.4831, 0.6437, 0.9035], ["O", 0.9881, 0.8717, 0.8592], ["Al", 0.13, 0.8476, 0.6753], ["Zn", 0.4466, 0.231, 0.8395], ["Zn", 0.0492, 0.1635, 0.7508], ["Zn", 0.9733, 0.0327, 0.8683], ["Zn", 0.4086, 0.8555, 0.8262], ["Al", 0.8042, 0.4259, 0.8337], ["O", 0.1862, 0.9875, 0.6522], ["O", 0.8366, 0.6779, 0.9623], ["O", 0.0607, 0.3494, 0.7505], ["O", 0.7718, 0.8314, 0.8131], ["Zn", 0.1281, 0.1712, 0.9464], ["O", 0.1321, 0.1701, 0.7114], ["Zn", 0.4087, 0.9958, 0.7077], ["Zn", 0.6285, 0.228, 0.7373], ["Zn", 0.1769, 0.3035, 0.6801], ["O", 0.6128, 0.0889, 0.7603]]}, "definitions": "The barrier for holes is the channel's valence edge less the insulator's, and that for electrons is the insulator's conduction edge less the channel's. By our own rule, the glass's valence edge passes over one filled level for every 20 anions, which in oxides usually puts it 0.2 to 0.7 eV under the highest, and with nitrogen can put it further. Its conduction edge passes over up to as many empty levels that are spread over fewer than ten atoms.", "run_times": ["r²SCAN and HSE06 on the channel's crystal (4 atoms): 11 s on 16 vCPUs (Intel Xeon).", "melt, quench and vibrations of the glass with PET-MAD, 6 runs (147 atoms): 2,968 to 3,508 s each on 4 vCPUs (AMD EPYC, Intel Xeon).", "r²SCAN relaxation of the glass in the DFT code, 6 runs (147 atoms): 330 to 1,006 s each on 16 vCPUs (Intel Xeon).", "levels of the glass in the DFT code, once with HSE06 and twice with dielectric-dependent PBE0, 6 runs (147 atoms): 983 to 1,627 s each on 16 vCPUs (Intel Xeon).", "melt and quench of the insulator on the channel with PET-MAD, 10 runs (324 atoms): 798 to 3,679 s each on 16 vCPUs (AMD EPYC, Intel Xeon).", "r²SCAN relaxation of the stack in the DFT code, 10 runs (414 atoms): 394 to 1,467 s each on 16 vCPUs (Intel Xeon)."]}